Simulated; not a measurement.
{"formula": "TlCu3Se2", "space_group": "C2/m", "property": "band gap", "method": {"name": "HSE06, without phonons or spin–orbit coupling, but for the values that name the coupling", "program": "dft", "known_error": "In our tests on 80 compounds of Cu or Ag, HSE06 missed the measured gap by 0.35 eV on average, and was usually too narrow."}, "notes": ["HSE06's band edges were sought on its k-mesh, at points where the ground state's bands lie at or near their edges, and where its own levels pointed to a narrower gap. So a place that symmetry doesn't fix is usually taken from those bands, and is only rough.", "The change that spin–orbit coupling makes to the gap is from HSE06 made self-consistent with it.", "Coordinates of k are in the reciprocal axes of the conventional cell.", "The remaining notes are on the crystal's structure and ground state.", "The ground state's two gaps alone don't show whether spin–orbit coupling has inverted the bands."], "structure": {"cell": {"a": 14.901, "b": 3.908, "c": 8.649, "beta": 110.33}, "sites": [["Tl", "4i", 0.1386, 0, 0.0481], ["Cu", "4i", 0.057, 0, 0.4111], ["Cu", "4i", 0.3127, 0, 0.5472], ["Cu", "4i", 0.4195, 0, 0.3754], ["Se", "4i", 0.1925, 0, 0.674], ["Se", "4i", 0.4732, 0, 0.774]], "relaxed_in": "r²SCAN", "starting_structure": "a calculated one from the Materials Project"}, "values": {"band_gap_eV": 0.76, "gap_type": "indirect", "valence_top_at": "zone-boundary point k = (0, 0, 0.5)", "conduction_bottom_at": "near k = (0, 0.4, 0)", "least_direct_gap_eV": 0.92, "least_direct_gap_at": "near k = (0.52, 0, 0.17)", "band_gap_with_spin_orbit_eV": 0.62, "least_direct_gap_with_spin_orbit_eV": 0.85}, "ground_state": {"method": "r²SCAN", "program": "dft", "energy_above_hull_meV_per_atom": 20, "band_gap_eV": 0.28, "band_gap_with_spin_orbit_eV": 0.16, "magnetic_order": "none"}, "run_times": {"this_property": ["HSE06 single point with band energies, 9 runs (12 atoms): from 27 s (36 k-points, bands at 6 k-points) to 80 s (80 k-points, bands at 10 k-points) on 16 vCPUs, summing to 6.8 min.", "HSE06 single point, 3 runs (12 atoms): from 43 s (36 k-points) to 1.7 min (80 k-points) on 16 vCPUs (AMD EPYC), summing to 3.3 min.", "HSE06+SOC single point with band energies, 3 runs (12 atoms, 48 k-points): from 3.8 min (bands at 4 k-points) to 4.5 min (bands at 10 k-points) on 32 vCPUs (AMD EPYC), summing to 13 min.", "Together these used 9.5 vCPU-hours."]}}